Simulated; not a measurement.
{"formula": "CsRu(SO4)2", "space_group": "C2/m", "property": "altermagnetism and spin splitting", "method": {"name": "r²SCAN", "program": "dft", "known_error": "Its classing of a given order agreed with a second analysis for all 137 antiferromagnets in our tests, so it is as sure as the calculated order and structure."}, "notes": ["These values belong to the calculated collinear order, which may well not be the real one, and another order would have others.", "In the calculated order, spins are opposed in half of the Ru–Ru pairs at 4.85 Å and in all at 5.22 Å. The real crystal's pattern can be another.", "The remaining notes are on the crystal's structure and ground state.", "r²SCAN can choose the wrong magnetic order, or give one to a crystal that really has none."], "caution": "The crystal's structure or ground state is in some doubt; see the notes after the results.", "values": {"is_altermagnet": false, "largest_spin_moment_within_a_sphere_μB": 0.61}, "structure": {"cell": {"a": 8.177, "b": 5.218, "c": 8.652, "beta": 96.27}, "sites": [["Cs", "2a", 0, 0, 0], ["Ru", "2c", 0, 0, 0.5], ["S", "4i", 0.38, 0, 0.6783], ["O", "4i", 0.2536, 0, 0.5442], ["O", "4i", 0.3205, 0, 0.8299], ["O", "8j", 0.0098, 0.2696, 0.3318]], "relaxed_in": "r²SCAN", "starting_structure": "a calculated one from the Open Quantum Materials Database"}, "ground_state": {"method": "r²SCAN", "program": "dft", "energy_above_hull_meV_per_atom": 0, "magnetic_order": "antiferromagnetic"}, "notes_on_the_results": {"notes": ["It isn't an altermagnet, since a translation takes one spin's atoms to the other's, which makes the two spins' bands the same at every k-point. None of the orders that were searched is one.", "The remaining notes are on the crystal's structure and ground state.", "Without a U, the gap in r²SCAN of a compound with moments on an open d shell can be several times too narrow.", "The ground state leaves out spin–orbit coupling, which is strong on Ru, and can change or remove the moments, and with them the order and any gap."]}}